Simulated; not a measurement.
{"formula": "ScMo", "space_group": "Imma", "property": "relaxed structure and formation energy", "method": {"name": "r²SCAN", "program": "dft", "known_error": "On alloys and other crystals with few anions or none in our tests, it missed measured formation enthalpies by 0.05 eV per atom and volumes by 1.5% on average. Its competing phases and elements may have used any of our builds. Put on one zero, their energies agreed within 0.13 meV per atom in nine of ten, but about one magnetic run in fifty ended in another state."}, "notes": ["A learned potential took the relaxation's first steps, and DFT finished it. No distortion of lower symmetry was looked for, except any that an order of spins or orbitals brings, so the crystal may be unstable against one.", "The hull is built from a list of measured and predicted phases of these elements, in the same method. Most of those were relaxed by a learned potential and then loosely by DFT, which in a few left the potential's cell as it was.", "In our tests the cohesive energies of 22 transition metals missed by 0.4 eV per atom on average, and a compound carries its elements' errors in proportion.", "The states at the Fermi level are averaged over about 0.1 eV.", "The formation energy is relative to hcp Sc (ferromagnetic in r²SCAN, unlike the real metal; the moments lower that metal by about 40 meV per Sc atom) and bcc Mo."], "structure": {"cell": {"a": 3.327, "b": 4.845, "c": 9.515}, "sites": [["Sc", "4e", 0, 0.25, 0.1108], ["Mo", "4e", 0, 0.25, 0.6559]], "relaxed_in": "r²SCAN", "before_relaxation": {"source": "a calculated one from the Alexandria database", "space_group": "Imma", "cell": {"a": 3.335, "b": 4.832, "c": 9.551}, "sites": [["Sc", "4e", 0, 0.25, 0.1116], ["Mo", "4e", 0, 0.25, 0.6544]]}}, "values": {"formation_energy_eV_per_atom": 0.067, "energy_above_hull_meV_per_atom": 67, "cohesive_energy_eV_per_atom": 4.76, "band_gap_eV": 0.0, "states_at_fermi_level_per_eV_per_atom": 0.98, "unenhanced_sommerfeld_coefficient_mJ_per_K2_per_mol_of_atoms": 2.32, "density_g_per_cm3": 6.1, "volume_Å3_per_atom": 19.17, "magnetic_order": "none", "dimensions_of_bonding": 3, "is_polar": false, "nearest_neighbours_Å": {"Mo–Mo": 2.44, "Sc–Mo": 2.97}, "neighbours": {"Sc": "8 Mo (4 at 2.97, 2 at 3.03 and 2 at 3.29 Å) and 6 Sc (2 at 3.13, 2 at 3.21 and 2 at 3.33 Å)", "Mo": "4 Mo (2 at 2.44 and 2 at 3.33 Å, the nearest two 86° apart) and 8 Sc (4 at 2.97, 2 at 3.03 and 2 at 3.29 Å) [distorted anticuboctahedron]"}, "lowest_mixture_of_other_formulas": [{"formula": "Mo", "share_of_atoms": 0.5}, {"formula": "Sc", "share_of_atoms": 0.5}], "energy_above_that_mixture_meV_per_atom": 67}, "notes_on_the_results": {"notes": ["Another structure of this formula, one from Alexandria in space group P4/nmm, lies 48 meV per atom below the crystal. That structure has a formation energy of 0.019 eV per atom and 19.6 Å³ per atom, and is listed with 4 atoms in its primitive cell. On its own mesh of k-points, that structure's gap is zero in r²SCAN.", "No lower state came from starting with parallel or opposed spins."]}, "run_times": {"relaxation_and_ground_state": ["The learned potential PET-MAD, first guess at the structure, which DFT may not use (4 atoms): 11 s on 4 vCPUs (AMD EPYC).", "r²SCAN single point, 16 runs: from 6 s (4 atoms, 120 k-points, spin-polarised) to 27 s (8 atoms, 240 k-points, spin-polarised, light settings) on 4 vCPUs, summing to 3.7 min.", "r²SCAN relaxation (4 atoms, 480 k-points, 6 steps): 12 s on 4 vCPUs (AMD EPYC).", "r²SCAN relaxation (4 atoms, 2,880 k-points, 6 steps): 14 s on 16 vCPUs (AMD EPYC).", "r²SCAN single point with band energies (4 atoms, 512 k-points, bands at 438 k-points): 12 s on 4 vCPUs (AMD EPYC).", "Together these used 21 vCPU-minutes."]}}